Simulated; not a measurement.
{"formula": "Mg3(BO3)2", "space_group": "Pnnm", "property": "dielectric response", "method": {"name": "r²SCAN perturbation theory, at 0 K", "program": "dft", "known_error": "In our tests against measurements, in r²SCAN, electronic permittivities of main-group and closed-shell compounds were typically 4% too high (65 crystals), and static ones under 20 were 4% off (85, mostly measured at room temperature)."}, "notes": ["The indices and the reflectance, at normal incidence, hold well below the gap and above the vibrations, and the polarisability is by Clausius and Mossotti's relation. A single permittivity is a mean over directions, and the single index and the reflectance follow from the mean electronic permittivity. The principal indices are listed lowest first, and the birefringence is their spread.", "Tensors have x along a and y in the plane of a and b, and a Born tensor is that of the atom at its site's listed position, with a row for each direction of the field. An element's sites are numbered in the structure's order.", "The listed frequencies are harmonic, at Γ and transverse, with each degenerate set given once. Stability away from Γ wasn't calculated.", "The remaining notes are on the crystal's structure and ground state.", "The gap in r²SCAN is typically 20 to 30% too narrow, by our tests."], "structure": {"cell": {"a": 4.499, "b": 5.39, "c": 8.411}, "sites": [["Mg", "2a", 0, 0, 0], ["Mg", "4f", 0, 0.5, 0.1867], ["B", "4g", 0.4539, 0.2555, 0], ["O", "4g", 0.2508, 0.6793, 0], ["O", "8h", 0.2019, 0.7044, 0.3609]], "relaxed_in": "r²SCAN", "starting_structure": "a measured one from the Crystallography Open Database"}, "values": {"static_permittivity": 7.1, "electronic_permittivity": 2.75, "ionic_permittivity": 4.35, "refractive_index": 1.66, "principal_refractive_indices": [1.652, 1.652, 1.671], "birefringence": 0.019, "reflectance_below_the_gap": 0.061, "electronic_polarisability_Å3_per_formula_unit": 8.97, "static_permittivity_tensor": [[7.37, 0, 0], [0, 6.99, 0], [0, 0, 6.96]], "electronic_permittivity_tensor": [[2.79, 0, 0], [0, 2.73, 0], [0, 0, 2.73]], "born_charges_e": [{"site": "Mg1", "mean": 2.0, "tensor": [[2.25, -0.03, 0], [0.09, 2.13, 0], [0, 0, 1.61]]}, {"site": "Mg2", "mean": 2.12, "tensor": [[2.07, -0.04, 0], [0.01, 2.04, 0], [0, 0, 2.25]]}, {"site": "B", "mean": 2.1, "tensor": [[2.49, 0.4, 0], [0.46, 1.49, 0], [0, 0, 2.32]]}, {"site": "O1", "mean": -1.79, "tensor": [[-2.4, -0.16, 0], [-0.2, -1.69, 0], [0, 0, -1.28]]}, {"site": "O2", "mean": -1.72, "tensor": [[-1.64, 0.01, 0.31], [0.04, -1.45, -0.21], [0.31, -0.09, -2.05]]}], "infrared_active_frequencies_cm-1": [155, 180, 272, 280, 286, 326, 341, 341, 368, 392, 424, 427, 429, 458, 487, 502, 610, 648, 648, 699, 703, 904, 905, 1189, 1281, 1309], "permittivity_that_each_adds": [0.13, 0.08, 0.31, 0.17, 0.0, 0.2, 0.74, 0.05, 0.78, 0.16, 0.29, 0.1, 0.49, 0.02, 0.05, 0.03, 0.0, 0.18, 0.0, 0.02, 0.12, 0.0, 0.0, 0.22, 0.19, 0.02], "other_optical_frequencies_cm-1": [194, 207, 215, 216, 256, 273, 282, 297, 298, 308, 314, 315, 330, 337, 360, 360, 363, 402, 406, 412, 423, 424, 451, 556, 583, 583, 691, 705, 790, 790, 920, 931, 1165, 1190, 1269, 1287, 1327], "highest_polar_longitudinal_frequency_cm-1": 1421}, "measured": ["The measured static permittivity is 7.2, by microwave dielectric measurement, on a polycrystal (Došler et al., Journal of the European Ceramic Society, 2010).", "A static permittivity can change greatly with temperature where a phonon is soft.", "Measured: refractive index 1.6527 (at 589 nm, least principal value, 298 K).", "Measured: refractive index 1.6537 (orthorhombic, at 589 nm, middle principal value).", "Measured: refractive index 1.653 (at 589 nm, middle principal value, optical mineralogy)."], "ground_state": {"method": "r²SCAN", "program": "dft", "energy_above_hull_meV_per_atom": 0, "magnetic_order": "none"}, "notes_on_the_results": {"notes": ["Of the 4.35 that the ions add to the mean permittivity, 0.78 comes from the vibration at 368 cm⁻¹ (kinetic energy 56% Mg and 42% O), 0.74 from that at 341 cm⁻¹ (72% Mg and 22% O) and 0.49 from that at 429 cm⁻¹ (51% Mg and 47% O). The lowest vibration that adds 0.1 or more is at 155 cm⁻¹ (59% O, 28% Mg and 13% B), and adds 0.13. The polar vibrations' mean frequency, weighted by what each adds and taken over inverse squares, is 347 cm⁻¹.", "The lowest optical vibration's kinetic energy is 59% O, 28% Mg and 13% B, and the highest one's 70% B and 29% O.", "The structure's symmetry forbids piezoelectricity."]}, "run_times": {"this_property": ["r²SCAN DFPT Γ-point phonons, permittivity and Born charges with their ground state (22 atoms, 48 k-points, further k-points of its own for the field's response): 25 s on 16 vCPUs (AMD EPYC)."]}}